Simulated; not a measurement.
{"formula": "CsTlNiF6", "space_group": "Imma", "property": "phonon spectrum", "method": {"name": "harmonic phonons by finite displacements in r²SCAN+U", "program": "Our DFT code for the forces and phonopy 4.13 for the interpolation, with our own scripts for the force constants and sums", "known_error": "In our tests of r²SCAN, 11 of 136 crystals with a measured structure had an imaginary mode, and in 7 crystals whose lowest mode was at 20i to 73i cm⁻¹, VASP's lay within 9 cm⁻¹ of it."}, "notes": ["The force constants are from frozen waves at 5 distinct wavevectors, on a superlattice that is at least 15 Å across.", "The LO–TO splitting is from Born charges and ε∞ found by perturbation theory in our DFT code with PBEsol+U, on the crystal as relaxed in PBEsol+U, with a U of 6.2 eV on Ni, so the longitudinal modes and the highest frequency are less sure than the rest.", "The optical frequencies at Γ are without the shift of the longitudinal modes.", "The zone's boundary is listed only where a wave doubles the cell.", "The dispersion's lines are in the reciprocal axes of the conventional cell, and run from Γ up to the wave that doubles the primitive cell. A point with * is interpolated, which is least sure for the lowest branches, and can make a real mode imaginary. At ζ = 0 the longitudinal modes have their shift for that direction.", "A negative frequency is an imaginary one.", "Wavevectors q are in the reciprocal axes of the conventional cell.", "The vibrations are calculated without spin–orbit coupling, which can shift them with such heavy atoms.", "The remaining notes are on the crystal's structure and ground state.", "In our tests on five chlorides and bromides, the gap in r²SCAN with a U was up to 1.5 eV too narrow. We have tested no fluoride, whose gap may be several eV too narrow.", "r²SCAN+U can choose the wrong magnetic order, or give one to a crystal that really has none."], "caution": "Some of these results are doubtful; see the notes after them.", "values": {"has_imaginary_modes": true, "most_imaginary_frequency_cm-1": -29, "most_imaginary_at": "q = (0, 0, 1)", "highest_frequency_cm-1": 560, "optical_frequencies_at_gamma_cm-1": [23, 34, 39, 44, 45, 47, 57, 67, 74, 77, 78, 84, 84, 87, 103, 106, 128, 131, 142, 145, 164, 166, 170, 176, 183, 188, 198, 203, 232, 240, 246, 259, 270, 285, 297, 306, 318, 324, 326, 347, 350, 373, 382, 435, 443, 460, 470, 487, 499, 528, 542], "highest_longitudinal_frequency_at_gamma_cm-1": 554, "frequencies_at_zone_boundary_cm-1": {"q = (0, 0, 1)": [-29, 14, 27, 35, 39, 43, 43, 45, 45, 48, 54, 64, 65, 72, 93, 95, 97, 104, 122, 132, 144, 144, 144, 155, 155, 158, 167, 194, 207, 217, 228, 231, 253, 258, 270, 277, 280, 282, 288, 292, 310, 346, 369, 373, 379, 383, 419, 437, 448, 493, 498, 504, 527, 553], "q = (1/2, 1/2, 0)": [-23, -23, 31, 31, 40, 40, 44, 44, 54, 54, 70, 70, 76, 76, 88, 88, 102, 102, 109, 109, 141, 141, 155, 155, 176, 176, 185, 185, 215, 215, 236, 236, 243, 243, 250, 250, 279, 279, 306, 306, 332, 332, 359, 359, 382, 382, 433, 433, 468, 468, 494, 494, 554, 554], "q = (1/2, 0, 1/2)": [20, 21, 30, 30, 34, 38, 43, 46, 52, 54, 56, 70, 75, 77, 78, 96, 100, 103, 104, 127, 143, 145, 149, 156, 159, 160, 186, 192, 219, 220, 228, 241, 241, 242, 247, 273, 276, 284, 302, 308, 318, 330, 341, 373, 380, 406, 425, 431, 464, 471, 487, 496, 551, 560], "q = (0, 1/2, 1/2)": [26, 29, 31, 32, 37, 44, 44, 46, 53, 54, 58, 66, 68, 70, 81, 85, 87, 108, 124, 131, 138, 144, 151, 159, 162, 165, 165, 190, 203, 208, 216, 246, 246, 255, 260, 264, 284, 285, 286, 322, 322, 352, 361, 367, 369, 378, 439, 441, 464, 465, 500, 506, 528, 548]}, "dispersion_cm-1": {"(ζ, 0, 0)": {"ζ = 0": [0, 0, 0, 23, 34, 44, 45, 47, 57, 61, 67, 74, 77, 78, 84, 84, 87, 103, 106, 131, 139, 142, 145, 164, 166, 170, 176, 183, 196, 198, 203, 232, 240, 246, 259, 270, 285, 297, 306, 324, 326, 330, 347, 350, 373, 382, 435, 443, 470, 487, 489, 499, 542, 554], "ζ = 1/2*": [21, 31, 32, 35, 39, 40, 45, 49, 51, 56, 57, 61, 66, 70, 83, 87, 96, 100, 115, 127, 139, 148, 151, 152, 163, 167, 181, 193, 214, 223, 224, 229, 236, 251, 256, 272, 276, 286, 300, 305, 319, 333, 342, 365, 382, 400, 432, 433, 459, 468, 492, 498, 553, 560], "ζ = 1": [-29, 14, 27, 35, 39, 43, 43, 45, 45, 48, 54, 64, 65, 72, 93, 95, 97, 104, 122, 132, 144, 144, 144, 155, 155, 158, 167, 194, 207, 217, 228, 231, 253, 258, 270, 277, 280, 282, 288, 292, 310, 346, 369, 373, 379, 383, 419, 437, 448, 493, 498, 504, 527, 553]}, "(0, ζ, 0)": {"ζ = 0": [0, 0, 0, 34, 35, 39, 44, 45, 47, 57, 67, 74, 77, 78, 84, 87, 103, 106, 113, 128, 131, 145, 147, 164, 166, 170, 176, 183, 188, 198, 205, 232, 240, 246, 259, 270, 285, 297, 318, 324, 326, 331, 347, 350, 373, 411, 435, 460, 470, 473, 487, 499, 528, 542], "ζ = 1/2*": [18, 25, 33, 33, 39, 45, 47, 48, 52, 55, 56, 59, 71, 74, 81, 89, 92, 105, 121, 122, 139, 141, 155, 156, 163, 163, 174, 189, 203, 210, 226, 237, 244, 250, 252, 259, 284, 284, 304, 314, 328, 351, 359, 361, 378, 381, 425, 454, 454, 480, 494, 504, 528, 548], "ζ = 1": [-29, 14, 27, 35, 39, 43, 43, 45, 45, 48, 54, 64, 65, 72, 93, 95, 97, 104, 122, 132, 144, 144, 144, 155, 155, 158, 167, 194, 207, 217, 228, 231, 253, 258, 270, 277, 280, 282, 288, 292, 310, 346, 369, 373, 379, 383, 419, 437, 448, 493, 498, 504, 527, 553]}, "(0, 0, ζ)": {"ζ = 0": [0, 0, 0, 23, 34, 39, 45, 47, 49, 57, 67, 74, 77, 81, 84, 84, 87, 106, 127, 128, 131, 142, 145, 164, 166, 172, 176, 183, 188, 198, 203, 232, 240, 254, 259, 277, 287, 297, 306, 318, 324, 326, 347, 366, 373, 382, 443, 460, 470, 484, 487, 499, 528, 542], "ζ = 1/2*": [13, 22, 28, 32, 34, 40, 44, 46, 48, 51, 53, 58, 71, 84, 88, 93, 98, 103, 117, 127, 141, 148, 151, 153, 153, 161, 170, 192, 202, 203, 229, 241, 243, 245, 252, 279, 282, 292, 305, 308, 311, 335, 364, 368, 373, 381, 431, 448, 461, 488, 496, 499, 527, 548], "ζ = 1": [-29, 14, 27, 35, 39, 43, 43, 45, 45, 48, 54, 64, 65, 72, 93, 95, 97, 104, 122, 132, 144, 144, 144, 155, 155, 158, 167, 194, 207, 217, 228, 231, 253, 258, 270, 277, 280, 282, 288, 292, 310, 346, 369, 373, 379, 383, 419, 437, 448, 493, 498, 504, 527, 553]}}, "density_of_states": {"bin_width_cm-1": 40, "percent_of_modes": [9, 16, 10, 9, 8, 7, 8, 7, 5, 5, 3, 5, 4, 4, 0], "percent_imaginary": 0.4}, "mean_frequency_cm-1": null, "zero_point_energy_meV_per_atom": null, "vibrational_entropy_J_per_K_mol_atoms": null, "isochoric_heat_capacity_J_per_K_mol_atoms": null}, "structure": {"cell": {"a": 7.554, "b": 7.913, "c": 10.618}, "sites": [["Cs", "4e", 0, 0.25, 0.5864], ["Tl", "4a", 0, 0, 0], ["Ni", "4c", 0.25, 0.25, 0.25], ["F", "4e", 0, 0.25, 0.2955], ["F", "4e", 0, 0.25, 0.9039], ["F", "16j", 0.2185, 0.0681, 0.1189]], "relaxed_in": "r²SCAN+U (U = 2.4 eV on Ni)", "starting_structure": "a calculated one from the Alexandria database"}, "ground_state": {"method": "r²SCAN+U", "program": "our DFT code", "energy_above_hull_meV_per_atom": 5, "magnetic_order": "antiferromagnetic"}, "notes_on_the_results": {"notes": ["There are imaginary modes at 2 of the 5 wavevectors that were calculated. The lowest calculated mode is 29i cm⁻¹ at the zone-boundary point q = (0, 0, 1). It has 68% of its kinetic energy on F and 32% on Tl. F moves furthest. So the crystal would distort at 0 K, unless zero-point motion prevents it. Heat can make such a structure stable, which harmonic phonons can't show.", "The sums over the modes don't count as values, since they need every mode to be real. With every imaginary mode, which is 0.4% of all, taken as a real one of the same size, the sums over the zone give a mean frequency of 216 cm⁻¹, a zero-point energy of 40.1 meV per atom, and at 298 K an entropy of 34.0 and a heat capacity of 22.1 J/(K·mol of atoms). The lowest gap in the spectrum runs from 411 to 419 cm⁻¹.", "The forces are those of its calculated antiferromagnetic order at 0 K."]}, "run_times": {"this_property": ["Our DFT code, r²SCAN+U single point, 77 runs (spin-polarised): from 10 s (18 atoms, 4×4×4 k-mesh) to 2.2 min (36 atoms, 32 k-points) on 16 vCPUs, summing to 59 min.", "Our DFT code, PBEsol+U single point, 2 runs (18 atoms, spin-polarised): 18 s (3×3×3 k-mesh) and 32 s (5×5×5 k-mesh) on 4 vCPUs.", "Our DFT code, PBEsol+U relaxation (18 atoms, 3×3×3 k-mesh, spin-polarised, 5 steps): 12 s on 16 vCPUs (AMD EPYC).", "Our DFT code, PBEsol+U single point with band energies (18 atoms, 5×5×5 k-mesh, bands at 77 k-points, spin-polarised): 15 s on 16 vCPUs (AMD EPYC).", "Our DFT code, PBEsol+U single point with band energies (18 atoms, 5×5×5 k-mesh, bands at 13 k-points, spin-polarised): 36 s on 4 vCPUs (Intel Xeon 6975P-C).", "Our DFT code, PBEsol+U DFPT permittivity and Born charges with their ground state (18 atoms, 48 k-points, further k-points of its own for the field's response, spin-polarised): 2.3 min on 4 vCPUs (AMD EPYC).", "phonopy, phonon spectrum and thermal properties from given force constants (18 atoms): 6 s on 4 vCPUs (AMD EPYC).", "phonopy, phonon density of states from given force constants (18 atoms): 3 s on 4 vCPUs (AMD EPYC).", "phonopy, phonon dispersion from given force constants (18 atoms): 2 s on 4 vCPUs (AMD EPYC).", "Together these used 16 vCPU-hours."]}}